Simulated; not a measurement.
{"formula": "KIO4", "space_group": "I4_1/a", "property": "Seebeck coefficient against doping and temperature", "of": {"carriers": "electrons"}, "method": {"name": "Boltzmann equation at a constant relaxation time, on r²SCAN's bands with spin–orbit coupling", "program": "The DFT code and BoltzTraP2 26.3.1", "known_error": "In our only tests with gaps over 1 eV in r²SCAN, on three oxides and TiCoSb, whose gaps reach 2.2 eV, it fell short of all 14 measured coefficients, typically by a third."}, "notes": ["BoltzTraP2 interpolated the bands from 61 k-points that symmetry leaves distinct, and misses further points near the edges by about 3 meV.", "Each mass is that of one parabolic band with as many electrons and the same conductivity or Seebeck coefficient.", "The values without an axis are for grains of all orientations side by side.", "While one sign of carrier conducts, the coefficient depends on how the relaxation time changes with energy, and not on its length. The second set of values has scattering in proportion to the density of states, which in doped crystals missed measurements by more, nearly always falling short, and sometimes had the wrong sign.", "The highest power factor is sought among the dopings of 10¹⁷ to 10²¹ per cm³ that give the coefficient the carriers' own sign, and leave the Fermi level within 0.5 eV of the gap.", "Doping only moves the Fermi level in the static crystal's bands, which is crude at 10²¹ per cm³. Phonon drag and polarons are left out, and whether the crystal can be so doped or so heated isn't calculated.", "The remaining notes are on the crystal's structure and ground state.", "The gap in r²SCAN is typically 20 to 30% too narrow, by our tests."], "values": {"net_doping_per_cm3": [1e+18, 1e+19, 1e+20, 1e+21], "seebeck_coefficient_microvolt_per_K": {"300 K": [-454, -260, -98, -25], "600 K": [-546, -349, -166, -49], "900 K": [-602, -404, -214, -71]}, "seebeck_coefficient_with_scattering_by_density_of_states_microvolt_per_K": {"300 K": [-400, -210, -62, -2], "600 K": [-490, -294, -116, -6], "900 K": [-541, -344, -156, -15]}, "seebeck_coefficient_by_axis_microvolt_per_K": {"a": {"300 K": [-454, -260, -97, -24], "600 K": [-546, -349, -166, -47], "900 K": [-601, -403, -213, -68]}, "c": {"300 K": [-454, -261, -98, -27], "600 K": [-547, -350, -167, -53], "900 K": [-604, -406, -217, -77]}}, "conductivity_over_relaxation_time_1e18_per_ohm_m_s": {"300 K": [0.037, 0.36, 3.4, 23], "600 K": [0.034, 0.34, 3.2, 23], "900 K": [0.031, 0.31, 2.9, 21]}, "conductivity_over_relaxation_time_by_axis_1e18_per_ohm_m_s": {"a": {"300 K": [0.036, 0.35, 3.3, 22], "600 K": [0.033, 0.33, 3.1, 22], "900 K": [0.03, 0.3, 2.9, 20]}, "c": {"300 K": [0.038, 0.38, 3.6, 25], "600 K": [0.035, 0.35, 3.4, 24], "900 K": [0.033, 0.32, 3.1, 23]}}, "fermi_level_above_the_conduction_band_bottom_eV": {"300 K": [-0.07, -0.01, 0.1, 0.39], "600 K": [-0.2, -0.08, 0.07, 0.38], "900 K": [-0.35, -0.17, 0.03, 0.36]}, "conductivity_mass_in_electron_masses": {"300 K": [0.77, 0.78, 0.83, 1.2], "600 K": [0.83, 0.84, 0.88, 1.2], "900 K": [0.92, 0.92, 0.96, 1.3]}, "seebeck_mass_in_electron_masses": {"300 K": [0.74, 0.74, 0.75, 0.83], "600 K": [0.75, 0.75, 0.76, 0.83], "900 K": [0.77, 0.77, 0.78, 0.81]}, "highest_power_factor_over_relaxation_time_1e10_W_per_m_K2_s": {"300 K": 3.4, "600 K": 9.0, "900 K": 15}, "doping_at_that_power_factor_per_cm3": {"300 K": 5e+19, "600 K": 1e+20, "900 K": 3e+20}, "seebeck_coefficient_at_that_power_factor_microvolt_per_K": {"300 K": -137, "600 K": -140, "900 K": -148}, "gap_of_these_bands_eV": 3.14}, "structure": {"origin_choice": 2, "cell": {"a": 5.746, "c": 12.481}, "sites": [["K", "4a", 0, 0.25, 0.125], ["I", "4b", 0, 0.25, 0.625], ["O", "16f", 0.1334, 0.0314, 0.7046]], "relaxed_in": "r²SCAN", "starting_structure": "a calculated one from the Materials Project"}, "ground_state": {"method": "r²SCAN", "program": "dft", "energy_above_hull_meV_per_atom": 78, "magnetic_order": "none"}, "notes_on_the_results": {"notes": ["The bands have a gap of 3.14 eV, against a gap of 3.14 eV without spin–orbit coupling.", "Within 0.3 eV of their bottom, the conduction bands have minima at Γ (one valley)."]}, "run_times": {"this_property": ["r²SCAN+SOC single point with band energies, 3 runs (12 atoms, 4×4×4 k-mesh): from 5 s (bands at 3 k-points) to 12 s (bands at 52 k-points) on 16 vCPUs, summing to 27 s.", "BoltzTraP2, band interpolation and Boltzmann transport (12 atoms, 14 bands, 61 irreducible k-points): 5 s on 4 vCPUs (AMD EPYC).", "BoltzTraP2, band interpolation and search for valleys (12 atoms, 14 bands, 61 irreducible k-points): 2 s on 4 vCPUs (AMD EPYC).", "Together these used 7.7 vCPU-minutes."]}}